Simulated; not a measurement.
{"formula": "Sr2CeNpP4", "space_group": "P2/m", "property": "band gap", "method": {"name": "HSE06, without phonons or spin–orbit coupling", "program": "dft", "known_error": "We have no test on such magnets, and in our tests on four magnetic dioxides of actinides HSE06 missed the measured gap by 0.3 eV on average."}, "notes": ["Whether the gap is direct is judged in the zone of the magnetic cell, which is twice as large as the crystal's primitive cell and folds its bands.", "Spin–orbit coupling, which is left out, splits a partly filled f shell, and may change this gap markedly.", "The remaining notes are on the crystal's structure and ground state.", "r²SCAN leaves the 4f electron of trivalent Ce at the Fermi level, which can make an insulator a metal. A partly filled 4f shell has several states in r²SCAN, and a calculation can end in one that is up to 0.1 eV per atom above the lowest.", "A partly filled 5f shell has several states in r²SCAN, and a calculation can end in one that is up to 0.1 eV per atom above the lowest, with another gap and another ranking of the magnetic orders.", "The ground state's moments on neptunium are the spins alone, without the orbital moments that spin–orbit coupling brings. The real moments on neptunium, and their order, may be quite different, or they may vanish.", "r²SCAN+rVV10 can choose the wrong magnetic order, or give one to a crystal that really has none."], "caution": "The crystal's structure or ground state is in some doubt; see the notes after the results.", "values": {"band_gap_eV": 0.93, "gap_type": "direct", "least_direct_gap_eV": 0.93, "band_gap_with_spin_orbit_eV": null}, "structure": {"cell": {"a": 7.258, "b": 4.181, "c": 7.295, "beta": 109.26}, "sites": [["Sr", "1a", 0, 0, 0], ["Sr", "1e", 0.5, 0.5, 0], ["Ce", "1f", 0, 0.5, 0.5], ["Np", "1g", 0.5, 0, 0.5], ["P", "2m", 0.2422, 0, 0.7169], ["P", "2n", 0.2636, 0.5, 0.2838]], "relaxed_in": "r²SCAN+rVV10", "starting_structure": "a calculated one from the Alexandria database"}, "ground_state": {"method": "r²SCAN+rVV10", "program": "dft", "energy_above_hull_meV_per_atom": 11, "band_gap_eV": 0.57, "band_gap_with_spin_orbit_eV": 0.48, "magnetic_order": "antiferromagnetic"}, "notes_on_the_results": {"notes": ["HSE06 with spin–orbit coupling isn't set up here for magnets. The change that the coupling makes in r²SCAN+rVV10 would leave a gap of 0.84 eV, but what it does to this partly filled shell there needn't hold in HSE06.", "The remaining notes are on the crystal's structure and ground state.", "Its Ce comes out tetravalent, with no moment, which is doubtful in a compound without N, O, F or Cl: in our tests Ce was trivalent in all 30 such compounds that had a gap and a measured structure, though most of their formulas ask for that. So the real crystal, if it exists, may have moments on Ce, and then a narrower gap or none, whatever the method's usual error."]}, "run_times": {"this_property": ["HSE06 single point with band energies, with its SCF unconverged, 2 runs (16 atoms, 24 k-points, bands at 7 k-points, spin-polarised): 88 s to 2.4 min each on 16 vCPUs.", "PBEsol+U single point, 2 runs (16 atoms, 6 k-points, spin-polarised): 43 to 58 s each on 4 vCPUs (Intel Xeon).", "PBEsol+U search for the lowest filling of the orbitals (16 atoms, 6 k-points, spin-polarised, light settings): 80 s on 4 vCPUs (Intel Xeon).", "HSE06 single point with band energies (16 atoms, 24 k-points, bands at 7 k-points, spin-polarised): 43 min on 16 vCPUs (Intel Xeon).", "Together these used 13 vCPU-hours."]}}